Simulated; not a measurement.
{"formula": "Rb2Sb2Te3S", "space_group": "P1", "property": "Mössbauer parameters", "of": {"nucleus": "121Sb"}, "method": {"name": "r²SCAN+rVV10", "program": "dft", "known_error": "In our tests its isomer shifts missed 16 measured ones by 0.5 mm/s on average, and its quadrupole couplings missed 83 measured ones of various elements, three of them Sb's, by 10% in the median."}, "notes": ["The parameters are for atoms at rest. Velocities are for the γ ray of 37.13 keV. The coupling is eQVzz, for the ground level's tabulated quadrupole moment Q of −543 mb (Stone, IAEA, INDC(NDS)-0833, 2021). A site's number counts its element's sites in the structure's order.", "The isomer shift is against InSb, from the density at the nucleus by a straight line that is fitted to the measured shifts of 16 sites. In our tests that line put InSb itself at +0.47 mm/s, and not at zero. How well it ranks similar crystals hasn't been tested.", "Spin–orbit coupling is left out, which can move the gradients at and beside Sb and Te. In our tests it moved some heavy elements' by next to nothing, and Bi's in Bi₂Se₃ by over half.", "Where the asymmetry is near 1, the signs and Vzz's axis say little.", "The remaining notes are on the crystal's structure and ground state.", "The gap in r²SCAN+rVV10 is typically 20 to 30% too narrow, by our tests.", "With spin–orbit coupling a gap in r²SCAN+rVV10 is usually too narrow, so it needn't be nearer the real one than the gap without."], "caution": "The crystal's structure or ground state is in some doubt; see the notes after the results.", "structure": {"cell": {"a": 6.523, "b": 6.91, "c": 7.511, "alpha": 105.6, "beta": 100.64, "gamma": 98.82}, "sites": [["Rb", "1a", 0, 0, 0], ["Rb", "1a", 0.3532, 0.7246, 0.5734], ["Sb", "1a", 0.5572, 0.4106, 0.922], ["Sb", "1a", 0.7291, 0.255, 0.3995], ["Te", "1a", 0.3295, 0.1949, 0.4815], ["Te", "1a", 0.7887, 0.6414, 0.3378], ["Te", "1a", 0.9509, 0.4365, 0.81], ["S", "1a", 0.5123, 0.0899, -0.01]], "relaxed_in": "r²SCAN+rVV10", "starting_structure": "a calculated one from the Open Quantum Materials Database"}, "values": {"sites": {"Sb1": {"isomer_shift_mm_per_s": -4.04, "quadrupole_coupling_mm_per_s": 8.31, "Vzz_1e21_V_per_m2": -19.0, "asymmetry": 0.45, "Vzz_axis": "at 36° to its shortest bond (to S)"}, "Sb2": {"isomer_shift_mm_per_s": -4.32, "quadrupole_coupling_mm_per_s": 8.3, "Vzz_1e21_V_per_m2": -18.9, "asymmetry": 0.84, "Vzz_axis": "at 43° to its shortest bond (to Te)"}}, "mean_isomer_shift_mm_per_s": -4.18}, "ground_state": {"method": "r²SCAN+rVV10", "program": "dft", "energy_above_hull_meV_per_atom": 33, "magnetic_order": "none"}, "notes_on_the_results": {"notes": ["By Löwdin's projections, Sb1's valence shell holds 1.82 s and 2.72 p electrons, of which the p orbital along the axis of Vzz holds 0.99 electrons, and the two across it 0.86 each on average; Sb2's valence shell holds 1.84 s and 2.79 p electrons, of which the p orbital along the axis of Vzz holds 1.07 electrons, and the two across it 0.86 each on average. These counts move charge from anions to cations, so they compare only between sites with like neighbours, and to about 0.03 electron. In our tests such counts followed large changes of a gradient, but not always those of about 10%. In a few test crystals an s electron was worth about −19 mm/s of shift, and a p electron +1.", "The remaining notes are on the crystal's structure and ground state.", "The crystal's relaxation moved far from the starting structure."]}, "run_times": {"this_property": ["r²SCAN+rVV10 single point with electric field gradients (8 atoms, 140 k-points): 22 s on 16 vCPUs (Intel Xeon).", "r²SCAN+rVV10 single point (8 atoms, 140 k-points): 41 s on 16 vCPUs (Intel Xeon).", "Together these used 17 vCPU-minutes."]}}